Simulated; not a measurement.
{"material": "amorphous SiO₂/largely crystalline HfO₂ with an oxide layer of 75% B and 25% Lu", "family": "dipole layers between amorphous silica and largely crystalline hafnia", "design": {"dopant": "Lu", "codopant": "B", "share": 75}, "added_cations_1e14_per_cm2": {"B": 5.44, "Lu": 1.81}, "method": "Learned potentials made this structure. NEP89 quenched the two films, and PET-MAD relaxed them, and then, with every mass set to 25 u, melted the middle of the stack at 5000 K, held it at 3200 K for 4.5 ps, cooled it to 1400 K in 9 ps and then to 100 K, and relaxed it. r²SCAN at 500 eV (PAW, Γ point, dipole correction) then relaxed it for up to 12 steps, towards 0.12 eV/Å. Atoms tagged 0 stayed where the potentials put them, and those tagged 2 moved as one body. The undoped stacks' and crystalline oxides' values were calculated beforehand in the DFT code, with the same PAW files. A threshold shift is the vacuum step of a blank, which is the same stack with a layer of HfO₂, less this stack's.", "check_against_measurements": "This method missed its check: for six elements, differences between mean shifts were 0.32 V off, where 0.25 was allowed and predicting no change gives 0.44. That supports a large change's direction, and not its size. The other quantities are unchecked. No measured shift was compared for B. No measured shift was compared for Lu.", "limits": "There is no silicon channel, gate metal or fixed charge, and the layer was put at the interface by hand. The potentials have no explicit long-range electrostatics. PET-MAD's energies favour large dipoles more than r²SCAN's do, so it probably exaggerates differences between layers. The slab's free faces can set its gap. The melt's height is fixed by an assumed volume for each oxide, which the added thickness mostly repeats.", "note": "This is one small glass. Its step scatters from glass to glass by 0.6 to 1.2 V, depending on the layer, so only the mean of many is a prediction. A state's shares are as the DFT code divides it among the atoms, and another division would give other shares.", "zero_of_the_shifts": "The blank only adds HfO₂ to HfO₂, which should shift nothing, yet its vacuum step lies 0.26 ± 0.05 V from that of the stack with no layer, for an unknown cause. So the zero of these shifts is unsure by about that much, and those from the blank were mostly more negative than the measured ones. This layer's mean shift is negative from the blank and positive from the stack with no layer, so the calculation doesn't show which way it moves a threshold.", "threshold_shift_of_all_cells_V": {"mean": -0.133, "standard_error": 0.079, "cells": 128, "mean_from_the_stack_with_no_layer": 0.132}, "r2SCAN": {"vacuum_step_hafnia_less_silica_eV": -1.314, "slab_gap_eV": 4.166, "highest_filled_state_shares": {"Si": 0.0, "O": 0.94, "Hf": 0.03, "Lu": 0.02, "B": 0.0}, "lowest_empty_state_shares": {"Si": 0.0, "O": 0.39, "Hf": 0.6, "Lu": 0.01, "B": 0.0}, "threshold_shift_V": -0.464, "largest_force_left_eV_per_angstrom": 0.728, "dopants": {"B": {"effective_coordination_number": 2.97, "oxygen_bond_angstrom": 1.372, "share_of_its_oxygens_on_Si": 0.29, "share_of_its_oxygens_on_Hf": 0.65}, "Lu": {"effective_coordination_number": 4.29, "oxygen_bond_angstrom": 2.168, "share_of_its_oxygens_on_Si": 0.0, "share_of_its_oxygens_on_Hf": 1.0}}, "Si_O_Si_bridges": 45, "oxygens_on_one_Si": 6, "O_O_bonds": 0}, "structure_from_the_learned_potentials": {"cell_angstrom": [10.5, 10.5, 29.0], "elements": "Si O O Si O O O O O O O O O O Si O O O O Si O Si O Si O O O Si O O Si O Si Si O O O O O Si O O Si Si Si Si Si O O O O O O Si Si O O O Si Si Si Si O O O O O O Si Si O O O O O Hf O O Hf Hf O O O Hf Hf O Hf O Hf O O Hf O O O O O O O O O O Hf Hf O Hf O Hf Hf Hf O O Hf O O O O O O O O Hf O O O O O O Hf O O Hf O Hf Hf O Hf O Hf Hf Hf O O O O Lu O O O O B O B B O B O Lu O O B O B O", "tags": "01100000110010110111111101010010011001101110101111100110110000110000011012222112121222122211122222122121112111112111221112112121122211112221212211111111111111111111", "positions_angstrom": [[5.218, 5.362, 8.096], [0.899, 5.694, 11.719], [7.986, 3.685, 9.377], [4.324, 3.213, 6.207], [1.137, 1.319, 6.023], [6.629, 0.207, 6.226], [0.399, 10.289, 8.177], [4.559, 6.758, 7.537], [2.424, 4.536, 9.893], [2.595, 0.58, 12.658], [2.836, 3.386, 5.566], [2.194, 7.564, 6.753], [0.692, 8.602, 10.384], [7.838, 1.337, 8.343], [1.539, 3.245, 9.458], [9.297, 5.882, 10.098], [4.456, 1.588, 6.336], [8.947, 9.02, 9.826], [4.431, 9.182, 13.123], [9.27, 0.966, 12.106], [5.399, 5.658, 9.7], [4.604, 9.607, 9.483], [4.188, 10.441, 10.776], [6.54, 1.981, 12.231], [0.028, 6.51, 5.605], [0.11, 1.659, 12.667], [10.154, 7.907, 7.758], [9.78, 5.877, 11.643], [5.563, 3.87, 5.331], [4.366, 4.037, 7.63], [1.648, 1.83, 12.209], [4.326, 9.26, 6.385], [7.028, 4.199, 6.033], [9.285, 4.615, 9.113], [9.437, 7.383, 12.123], [3.38, 8.829, 8.749], [7.637, 2.713, 6.241], [5.477, 8.321, 10.014], [5.2, 1.253, 12.818], [1.472, 2.885, 6.302], [3.283, 6.833, 10.763], [9.566, 9.893, 12.261], [4.982, 7.706, 13.539], [0.607, 7.782, 6.435], [2.426, 5.514, 11.19], [0.201, 0.11, 6.556], [9.743, 8.689, 11.238], [6.804, 3.57, 12.477], [2.106, 3.074, 13.107], [7.86, 1.241, 12.858], [5.711, 3.809, 16.994], [1.792, 2.91, 7.893], [9.182, 0.542, 6.244], [4.921, 6.917, 10.648], [7.858, 2.102, 9.726], [9.522, 5.233, 7.654], [6.523, 1.819, 10.608], [1.803, 2.092, 10.592], [10.381, 8.952, 8.99], [7.81, 1.194, 6.741], [5.103, 0.162, 6.778], [3.623, 8.076, 7.324], [10.491, 3.644, 9.551], [9.096, 1.502, 10.587], [5.194, 0.178, 8.385], [0.514, 9.245, 5.721], [6.644, 5.122, 7.328], [0.252, 3.848, 5.829], [9.777, 5.136, 6.067], [4.112, 0.099, 12.372], [3.343, 4.92, 12.393], [8.309, 4.967, 5.345], [8.105, 2.397, 17.021], [5.455, 8.613, 21.844], [5.456, 5.894, 21.66], [1.959, 7.148, 23.241], [1.958, 5.895, 21.66], [7.763, 5.621, 17.682], [8.866, 8.961, 19.17], [5.453, 1.893, 23.233], [0.972, 7.152, 15.258], [3.704, 0.6, 23.598], [2.314, 0.464, 18.277], [7.204, 9.731, 22.13], [0.206, 4.486, 22.147], [1.953, 3.368, 21.851], [4.614, 4.971, 15.793], [7.202, 3.04, 23.667], [8.952, 1.893, 23.236], [8.955, 3.371, 21.854], [8.182, 0.274, 15.898], [5.444, 3.799, 19.042], [9.194, 0.449, 18.61], [7.204, 8.295, 23.663], [1.949, 0.644, 21.646], [8.959, 5.899, 21.666], [8.952, 0.646, 21.647], [1.957, 8.615, 21.843], [3.446, 7.493, 19.954], [0.203, 3.04, 23.669], [5.454, 0.642, 21.646], [9.768, 7.252, 18.439], [3.705, 4.483, 22.14], [2.134, 9.274, 19.297], [0.909, 5.214, 19.06], [5.516, 7.35, 19.742], [3.707, 8.296, 23.662], [2.765, 5.899, 18.978], [7.912, 4.242, 16.256], [8.73, 5.682, 19.336], [7.268, 10.014, 20.075], [5.469, 8.911, 18.452], [5.456, 7.147, 23.242], [7.077, 4.61, 20.06], [5.068, 5.89, 18.545], [1.994, 7.846, 17.901], [7.202, 0.598, 23.602], [3.708, 5.851, 23.614], [6.347, 7.968, 14.497], [3.101, 5.745, 16.859], [9.468, 3.48, 19.287], [3.706, 9.731, 22.126], [3.718, 4.374, 19.98], [4.222, 1.902, 18.761], [7.206, 5.852, 23.62], [9.896, 4.856, 16.455], [8.956, 8.618, 21.852], [0.239, 9.351, 20.009], [8.562, 1.785, 19.811], [5.456, 3.367, 21.848], [0.213, 5.852, 23.623], [1.952, 1.893, 23.234], [7.572, 7.38, 19.821], [5.489, 0.363, 19.365], [9.88, 7.075, 16.358], [8.146, 3.738, 14.384], [0.207, 9.733, 22.128], [0.2, 0.598, 23.603], [8.958, 7.15, 23.248], [2.694, 7.626, 16.02], [7.205, 4.485, 22.145], [3.834, 9.991, 20.12], [3.703, 3.041, 23.663], [0.21, 8.296, 23.662], [4.042, 6.802, 14.534], [5.908, 9.351, 16.427], [5.462, 6.908, 12.202], [6.353, 0.734, 17.324], [6.641, 2.117, 19.582], [7.985, 8.83, 17.233], [8.813, 9.641, 16.418], [8.899, 4.796, 12.43], [3.129, 3.934, 13.306], [7.953, 4.053, 13.105], [3.899, 3.841, 14.42], [7.109, 6.841, 14.893], [10.018, 9.165, 16.164], [0.466, 3.632, 17.797], [2.327, 2.77, 17.649], [8.423, 6.902, 15.017], [2.923, 1.706, 18.223], [3.915, 9.143, 15.981], [7.562, 1.167, 16.795], [6.448, 5.685, 15.229]]}, "structure_after_r2SCAN": {"cell_angstrom": [10.5, 10.5, 29.0], "elements": "Si O O Si O O O O O O O O O O Si O O O O Si O Si O Si O O O Si O O Si O Si Si O O O O O Si O O Si Si Si Si Si O O O O O O Si Si O O O Si Si Si Si O O O O O O Si Si O O O O O Hf O O Hf Hf O O O Hf Hf O Hf O Hf O O Hf O O O O O O O O O O Hf Hf O Hf O Hf Hf Hf O O Hf O O O O O O O O Hf O O O O O O Hf O O Hf O Hf Hf O Hf O Hf Hf Hf O O O O Lu O O O O B O B B O B O Lu O O B O B O", "tags": "01100000110010110111111101010010011001101110101111100110110000110000011012222112121222122211122222122121112111112111221112112121122211112221212211111111111111111111", "positions_angstrom": [[5.218, 5.362, 8.096], [0.988, 5.741, 11.691], [8.05, 3.71, 9.376], [4.324, 3.213, 6.207], [1.137, 1.319, 6.023], [6.629, 0.207, 6.226], [0.399, 10.289, 8.177], [4.559, 6.758, 7.537], [2.463, 4.731, 9.74], [2.651, 0.788, 12.669], [2.836, 3.386, 5.566], [2.194, 7.564, 6.753], [0.764, 8.583, 10.33], [7.838, 1.337, 8.343], [1.606, 3.38, 9.44], [9.356, 5.972, 10.071], [4.456, 1.588, 6.336], [8.998, 9.07, 9.892], [4.335, 9.305, 12.974], [9.434, 1.06, 12.088], [5.426, 5.716, 9.703], [4.581, 9.647, 9.483], [4.154, 10.576, 10.708], [6.67, 2.013, 12.232], [0.028, 6.51, 5.605], [0.183, 1.914, 12.657], [10.154, 7.907, 7.758], [9.873, 5.947, 11.608], [5.563, 3.87, 5.331], [4.366, 4.037, 7.63], [1.749, 2.084, 12.294], [4.326, 9.26, 6.385], [7.028, 4.199, 6.033], [9.33, 4.669, 9.132], [9.558, 7.449, 12.137], [3.38, 8.829, 8.749], [7.637, 2.713, 6.241], [5.505, 8.408, 10.026], [5.304, 1.311, 12.79], [1.472, 2.885, 6.302], [3.334, 6.954, 10.751], [9.872, 10.017, 12.235], [5.064, 7.972, 13.485], [0.607, 7.782, 6.435], [2.499, 5.611, 11.109], [0.201, 0.11, 6.556], [9.882, 8.757, 11.261], [6.952, 3.569, 12.574], [2.276, 3.225, 13.313], [7.981, 1.218, 12.811], [6.151, 4.761, 17.044], [1.792, 2.91, 7.893], [9.182, 0.542, 6.244], [4.97, 6.995, 10.653], [7.941, 2.124, 9.714], [9.522, 5.233, 7.654], [6.618, 1.872, 10.616], [1.948, 2.374, 10.686], [10.381, 8.952, 8.99], [7.81, 1.194, 6.741], [5.103, 0.162, 6.778], [3.623, 8.076, 7.324], [10.552, 3.728, 9.575], [9.198, 1.535, 10.554], [5.194, 0.178, 8.385], [0.514, 9.245, 5.721], [6.644, 5.122, 7.328], [0.252, 3.848, 5.829], [9.777, 5.136, 6.067], [4.125, 0.262, 12.302], [3.447, 4.957, 12.253], [8.309, 4.967, 5.345], [8.489, 3.372, 16.978], [6.112, 9.95, 21.561], [6.113, 7.232, 21.376], [2.615, 8.486, 22.958], [2.614, 7.232, 21.376], [8.458, 6.846, 17.387], [9.493, 10.139, 18.876], [6.11, 3.23, 22.95], [1.262, 8.132, 15.306], [4.36, 1.938, 23.314], [2.904, 1.788, 17.992], [7.861, 11.068, 21.846], [0.862, 5.823, 21.864], [2.609, 4.706, 21.568], [4.609, 5.473, 15.934], [7.859, 4.378, 23.384], [9.609, 3.231, 22.952], [9.612, 4.709, 21.571], [8.495, 1.388, 15.596], [6.019, 5.01, 18.996], [9.836, 1.469, 18.148], [7.861, 9.632, 23.38], [2.605, 1.982, 21.363], [9.616, 7.237, 21.382], [9.609, 1.984, 21.363], [2.614, 9.953, 21.56], [4.147, 8.778, 19.889], [0.86, 4.377, 23.385], [6.11, 1.98, 21.362], [10.377, 8.489, 18.041], [4.362, 5.82, 21.856], [2.767, 10.6, 19.066], [1.185, 6.503, 19.267], [6.152, 8.494, 19.474], [4.364, 9.634, 23.379], [3.13, 7.25, 19.155], [8.319, 5.241, 16.12], [9.444, 6.897, 19.096], [7.927, 11.279, 19.764], [6.009, 10.073, 18.256], [6.113, 8.484, 22.959], [7.761, 5.874, 19.779], [5.589, 7.085, 18.291], [2.61, 8.986, 17.905], [7.859, 1.936, 23.319], [4.365, 7.189, 23.331], [6.449, 8.456, 14.302], [3.146, 6.56, 17.032], [10.166, 4.545, 18.754], [4.363, 11.069, 21.842], [4.231, 5.661, 19.79], [4.785, 3.151, 18.693], [7.863, 7.189, 23.336], [10.358, 5.8, 16.139], [9.613, 9.955, 21.568], [0.872, 10.605, 19.738], [9.196, 2.927, 19.23], [6.112, 4.705, 21.565], [0.87, 7.19, 23.34], [2.609, 3.23, 22.951], [8.23, 8.585, 19.543], [6.117, 1.582, 19.102], [9.946, 8.101, 16.053], [8.228, 4.239, 14.432], [0.864, 11.071, 21.844], [0.857, 1.936, 23.32], [9.615, 8.488, 22.965], [3.016, 8.421, 15.996], [7.862, 5.823, 21.862], [4.443, 11.304, 19.847], [4.36, 4.378, 23.38], [0.867, 9.634, 23.378], [4.151, 7.213, 14.627], [6.259, 10.251, 16.2], [5.504, 7.038, 12.219], [6.682, 1.764, 17.025], [7.259, 3.331, 19.345], [8.449, 9.857, 16.884], [9.06, 10.647, 15.859], [9.011, 4.801, 12.315], [3.264, 4.166, 13.35], [8.061, 4.211, 13.12], [4.041, 4.353, 14.452], [7.167, 7.332, 14.745], [9.998, 10.016, 15.156], [1.313, 5.126, 17.461], [3.231, 4.058, 17.171], [8.502, 7.315, 14.812], [3.619, 2.975, 17.943], [4.304, 9.872, 15.78], [7.904, 2.214, 16.546], [6.5, 6.231, 15.181]]}, "run_times": ["melt and quench of 2 cells with the learned potential PET-MAD, 64 runs (164 atoms): 1,990 to 3,538 s each on 4 vCPUs (AMD EPYC, Intel Xeon).", "r²SCAN relaxation, 128 runs (164 atoms): 103 to 1,039 s each on 16 vCPUs (AMD EPYC, Intel Xeon).", "HSE06 single point, 4 runs (164 atoms): 439 to 869 s each on 16 vCPUs (AMD EPYC, Intel Xeon)."]}